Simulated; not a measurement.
{"title": "First ligand exchange, on hydroxylated wurtzite ZnO(10-10), with 3.0 terminal OH, 3.0 bridging OH and 3.0 H₂O per nm²: Ta(NMe₂)₅ binds at O–H and loses NMe₂ as HNMe₂", "sort": "first ligand exchange", "process": "Steps of this sort occur in a precursor's half-cycle of atomic layer deposition. These molecules and this surface are one of many combinations that were calculated for comparison, and need not be a working process.", "equation": "O–H* + Ta(NMe₂)₅ → O–Ta(NMe₂)₄* + HNMe₂", "notation": "A star marks what is bound to the surface. NMe₂ is dimethylamido.", "surface": "hydroxylated wurtzite ZnO(10-10), with 3.0 terminal OH, 3.0 bridging OH and 3.0 H₂O per nm²", "molecules": ["Ta(NMe₂)₅, pentakis(dimethylamido)tantalum (PDMAT)", "HNMe₂, dimethylamine"], "series": [{"series": "on several surfaces: Ta(NMe₂)₅ binds at X–H and loses NMe₂ as HNMe₂", "what_changes": "the surface", "here": "hydroxylated wurtzite ZnO(10-10), with 3.0 terminal OH, 3.0 bridging OH and 3.0 H₂O per nm²"}], "method": {"slab": "The slab was cut from the bulk crystal, with 4 bilayers, of which the lowest 2 are held. Water was partly split on it, at places that were sought with the learned potential PET-MAD and ranked in r²SCAN+rVV10. Its back has the same ending, which is held too. The cell has r²SCAN+rVV10's own lattice constants. For this record DFT relaxed all but the 88 held atoms of the slab's 176 (Zn₆₄H₃₂O₈₀), in a periodic cell of 12.90 by 10.39 Å at 90° (1.34 nm²) that is 35 Å high.", "dft": "Plane-wave PAW DFT in our DFT code, with a cutoff of 540 eV (around which the plane waves fade out), the Γ point alone, Gaussian smearing of 0.01 eV and a dipole correction. Each gas is one molecule in a box, at the same cutoff. Structures were converged on r²SCAN+rVV10's own forces, to 0.03 eV/Å unless a doubt says otherwise, by our optimiser, in which a learned potential only chooses the next point. Each energy is then a single point with a search for lower electronic states, magnetic ones included. The values in HSE06-D3(BJ), rev-vdW-DF2 and RPBE are such single points on r²SCAN+rVV10's structures, and not those methods' own minima or saddles. RPBE has no dispersion term, so can put a state that dispersion binds, as it does a large adsorbed molecule, far too high.", "search": "Paths were searched with the potential PET-MAD (PET-MAD-S 1.6, learned from r²SCAN without spin), with D3(BJ) added. From 30 choices of reacting atoms it relaxed 224 poses with the bonds half made, tried to climb from 32 of them to saddles, and drove the bonds from 20 other starts, and found 39 paths, repeats included. The choices were of these sorts: at an OH bonded to one Zn, with that group's own hydrogen; at an OH₂ bonded to one Zn, with that group's own hydrogen; at an OH bonded to three Zn, with that group's own hydrogen; at an OH₂ bonded to one Zn, with the proton of a neighbour, an OH bonded to one Zn; at an OH bonded to three Zn, with the proton of a neighbour, an OH bonded to one Zn; at an OH bonded to one Zn, with the proton of a neighbour, an OH bonded to three Zn; at an OH bonded to one Zn, with the proton of a neighbour, an OH₂ bonded to one Zn; at an OH₂ bonded to one Zn, with that group's own hydrogen, from a start that also touches an O atom bonded to three Zn; and 4 more. A second learned potential made 192 further searches for saddles and relaxed 200 poses of the adsorbed gas. 7 of the lowest paths were then tried in DFT. The record gives one that runs downhill from the gas if there is one, and otherwise the lowest, preferring those without side reactions. Each saddle has a negative curvature in DFT, and was followed down on both sides. A lower path, or another reaction altogether, may exist. Any barrier between the gas and the path's start wasn't searched for in DFT.", "zero_point_terms": "They are harmonic, from the vibrations of 15 atoms at and around the reacting bonds, with all the others held. Each is for r²SCAN+rVV10's own states, and needn't suit a method whose value is between others. None is given for a value whose free molecule isn't wholly among those atoms.", "warnings": "The optimiser's points go through the program's interface for dynamics, which can warn of a trajectory's energy whenever the search jumps to an unrelated structure. A real change of electronic state at a given structure shows against its single point, and is then listed as a doubt."}, "known_errors": ["This sort of step missed our check against measurements. Against 4 measured apparent activation energies, of silanes with silica's OH and of water with Al–CH₃, with zero-point terms added, r²SCAN+rVV10 was off by 0.27 eV on average (31% of their mean size), and too low in 2. On the same structures the error was 0.26 eV (30%) in HSE06-D3(BJ), 0.28 eV (33%) in rev-vdW-DF2, 0.48 eV (56%) in RPBE. Of 5 differences over 0.3 eV between those cases, r²SCAN+rVV10 had the right sign in 3, and was off by 0.45 eV (55%) on average. One reference was measured in supercritical CO₂, and one is our slope through two measured rates. No barrier of a metal precursor, or on a nitride, was checked. As a rough test of energies, one molecule's ligand exchanges in r²SCAN+rVV10 released this share of a whole cycle's measured heat, which includes the film's condensation: 72% for Al₂O₃.", "In 97 random steps of this kind, searched with one potential, a second search with twice the tries found a path more than 0.1 eV lower, or one with no barrier, in 16, where barriers averaged 0.9 eV. Three slower ones hadn't ended, and neither search can find a mechanism that wasn't among its routes.", "On our structures, mostly of non-metals, VASP's single points repeated 133 of r²SCAN+rVV10's barriers to 0.008 eV on average (1% of their mean size), and 159 reaction energies to 0.012 eV (1%). A finer k-mesh moved such values by under 0.01 eV on average (under 1%), and by 0.17 eV at most.", "Energies are electronic ones, extrapolated to no smearing, with no zero-point, thermal or entropy terms and no spin–orbit coupling. They hold for this slab and coverage, and the slab's size wasn't varied for this case."], "doubts": ["Some of these results are doubtful; see the notes after them."], "reacting_bonds": {"site_and_mechanism": "at an OH bonded to one Zn, with the proton of a neighbour, an OH₂ bonded to one Zn", "bonds_to_form": ["H169–N188", "Ta177–O164"], "bonds_to_break": ["O162–H169"], "bonds_free_to_break_or_stay": ["Ta177–N188"]}, "outcome": "One saddle was found on the path. The path's largest rise is from the path's end to the products apart.", "values": [{"quantity": "barrier", "definition": "The energy of the saddle less that of the path's start.", "eV": {"r²SCAN+rVV10": 0.05, "HSE06-D3(BJ)": 0.08, "rev-vdW-DF2": 0.05, "RPBE": 0.04}, "agreement": "The slab's 3 methods with dispersion span 0.03 eV.", "zero_point_term_to_add_eV": {"r²SCAN+rVV10": -0.08}}, {"quantity": "saddle's energy from the gas", "definition": "The energy of the saddle less that of the reactants apart. It's negative where the saddle lies below the gas's level.", "eV": {"r²SCAN+rVV10": -1.04, "HSE06-D3(BJ)": -0.89, "rev-vdW-DF2": -0.63, "RPBE": 1.61}, "agreement": "The slab's 3 methods with dispersion agree on the sign, and span 0.41 eV, or 39% of r²SCAN+rVV10's value. RPBE, without dispersion, has the opposite sign to r²SCAN+rVV10."}, {"quantity": "reverse barrier", "definition": "The energy of the saddle less that of the path's end.", "eV": {"r²SCAN+rVV10": 0.34, "HSE06-D3(BJ)": 0.3, "rev-vdW-DF2": 0.32, "RPBE": 0.34}, "agreement": "The slab's 3 methods with dispersion span 0.04 eV, or 12% of r²SCAN+rVV10's value.", "zero_point_term_to_add_eV": {"r²SCAN+rVV10": -0.15}}, {"quantity": "largest rise", "definition": "Each method's own largest rise from one state to a later one, between the reactants and the products, among the states that it calculated. In r²SCAN+rVV10 it's from the path's end to the products apart.", "eV": {"r²SCAN+rVV10": 0.95, "HSE06-D3(BJ)": 0.75, "rev-vdW-DF2": 0.75, "RPBE": 1.61}, "agreement": "The slab's 3 methods with dispersion span 0.20 eV, or 21% of r²SCAN+rVV10's value."}, {"quantity": "adsorption energy", "definition": "The energy of the path's start less that of the reactants apart. It's negative where the gas binds, before it reacts. Only places near the reacting sites were searched.", "eV": {"r²SCAN+rVV10": -1.1, "HSE06-D3(BJ)": -0.97, "rev-vdW-DF2": -0.68, "RPBE": 1.57}, "agreement": "The slab's 3 methods with dispersion agree on the sign, and span 0.42 eV, or 38% of r²SCAN+rVV10's value. RPBE, without dispersion, has the opposite sign to r²SCAN+rVV10."}, {"quantity": "reaction energy", "definition": "The energy of the products apart less that of the reactants apart. It's negative where the step releases energy. The surface after was relaxed from this path's end, and may not be in its lowest form.", "eV": {"r²SCAN+rVV10": -0.43, "HSE06-D3(BJ)": -0.44, "rev-vdW-DF2": -0.2, "RPBE": 0.66}, "agreement": "The slab's 3 methods with dispersion agree on the sign, and span 0.24 eV, or 56% of r²SCAN+rVV10's value. RPBE, without dispersion, has the opposite sign to r²SCAN+rVV10."}, {"quantity": "reaction energy to the lowest product found", "definition": "The same equation's energy, to the lowest product of a separate search over sites and conformers, which a learned potential proposed and DFT relaxed. No path to that product was calculated. This case's series take this value. Its route or site, before it relaxed: at an OH bonded to one Zn, with that group's own hydrogen. In it O164 is bonded to Ta177 and Zn149; Ta177 is bonded to O164, N206, N179, N215 and N197.", "eV": {"r²SCAN+rVV10": -1.55, "HSE06-D3(BJ)": -1.63, "rev-vdW-DF2": -1.28, "RPBE": -0.06}, "agreement": "The slab's 3 methods with dispersion agree on the sign, and span 0.35 eV, or 23% of r²SCAN+rVV10's value. RPBE, without dispersion, has the same sign as r²SCAN+rVV10."}, {"quantity": "reaction energy before anything leaves", "definition": "The energy of the path's end less that of the reactants apart.", "eV": {"r²SCAN+rVV10": -1.38, "HSE06-D3(BJ)": -1.19, "rev-vdW-DF2": -0.95, "RPBE": 1.28}, "agreement": "The slab's 3 methods with dispersion agree on the sign, and span 0.43 eV, or 31% of r²SCAN+rVV10's value. RPBE, without dispersion, has the opposite sign to r²SCAN+rVV10."}, {"quantity": "desorption energy of what leaves", "definition": "The energy of the products apart less that of the path's end. It includes the surface's relaxation afterwards, and no barrier to it was searched for.", "eV": {"r²SCAN+rVV10": 0.95, "HSE06-D3(BJ)": 0.75, "rev-vdW-DF2": 0.75, "RPBE": -0.62}, "agreement": "The slab's 3 methods with dispersion agree on the sign, and span 0.20 eV, or 21% of r²SCAN+rVV10's value. RPBE, without dispersion, has the opposite sign to r²SCAN+rVV10."}], "rate_constants": {"about": "log₁₀ of rates in s⁻¹ over one saddle at one site, by harmonic transition-state theory. Each takes its method's energies, and r²SCAN+rVV10's quantum vibrations of the atoms that the zero-point terms cover, with those under 50 cm⁻¹ raised to that. The spread is that of the methods with dispersion. It isn't the whole error, since tunnelling, other paths, anharmonic motion and the other atoms' entropy are left out. None is given where a barrier is too low for the theory, or from a molecule that the method binds by under 3kT. They haven't been checked against measurements, and aren't rates of growth or etching.", "tables": [{"of": "Backwards from the path's end over the saddle. The molecule can desorb instead, so this doesn't rank gases by how readily they react.", "rates": [{"celsius": 100, "log10_per_second": {"r²SCAN+rVV10": 10.1, "HSE06-D3(BJ)": 10.6, "rev-vdW-DF2": 10.3, "RPBE": null}, "spread_in_decades": 0.5}, {"celsius": 200, "log10_per_second": {"r²SCAN+rVV10": 10.7, "HSE06-D3(BJ)": 11.1, "rev-vdW-DF2": 10.8, "RPBE": null}, "spread_in_decades": 0.4}, {"celsius": 300, "log10_per_second": {"r²SCAN+rVV10": 11.1, "HSE06-D3(BJ)": 11.4, "rev-vdW-DF2": 11.2, "RPBE": null}, "spread_in_decades": 0.3}, {"celsius": 400, "log10_per_second": {"r²SCAN+rVV10": 11.4, "HSE06-D3(BJ)": 11.6, "rev-vdW-DF2": 11.5, "RPBE": null}, "spread_in_decades": 0.2}]}]}, "notes": ["In the potential, 2 of the 39 paths that were found reached the product with no saddle."], "states": {"about": "All of these are r²SCAN+rVV10's, unless a key names another method. An atom's number is its place in the cell, and a bonded neighbour is any atom within about 1.3 times the sum of the covalent radii, which at a saddle can be a mere contact. Energies count from the surface before the step, with any arriving gas far away. An imaginary wavenumber is from DFT's curvature along a direction that the optimiser's model gave, so its size is a lower limit. Stiff vibrations are the harmonic ones above 1300 cm⁻¹, of the atoms around the reacting bonds alone. A slab's gap and edges are those of the whole thin slab at its k-points, surface states and underside included, so they aren't the material's own. Where a molecule has no bound empty level, its LUMO is a state of its box. The dipole is the whole cell's, and is positive where its positive end is on top.", "in_order": [{"state": "the surface before the step", "is": "a minimum", "lengths_Å": {"O162–H169": 1.0}, "stiff_vibrations_per_cm": [1698, 3003, 3069, 3838], "bonded_neighbours_Å": {"O162": "H169 1.00, H159 1.00, Zn141 2.02", "O164": "H173 0.96, Zn149 1.93", "H169": "O162 1.00"}, "bader_charges_e": {"O162": -1.26, "O164": -1.25, "H169": 0.64}, "gap_eV": {"r²SCAN+rVV10": 1.8, "HSE06-D3(BJ)": 3.14}, "band_edges_from_the_vacuum_eV": {"r²SCAN+rVV10": {"highest_filled": -5.87, "lowest_empty": -4.07}, "HSE06-D3(BJ)": {"highest_filled": -6.81, "lowest_empty": -3.67}}, "dipole_e_Å": -0.04}, {"state": "the arriving gas", "is": "a molecule of TaC₁₀H₃₀N₅", "lengths_Å": {"Ta177–N188": 2.04}, "bonded_neighbours_Å": {"Ta177": "N206 1.98, N215 2.03, N179 2.03, N188 2.04, N197 2.04", "N188": "C189 1.45, C187 1.45, Ta177 2.04"}, "bader_charges_e": {"Ta177": 2.64, "N188": -1.21}, "homo_lumo_gap_eV": {"r²SCAN+rVV10": 3.62, "HSE06-D3(BJ)": 4.46}}, {"state": "the path's start", "is": "a minimum", "energy_eV": -1.1, "lengths_Å": {"H169–N188": 1.76, "Ta177–O164": 2.38, "O162–H169": 1.01, "Ta177–N188": 2.14}, "stiff_vibrations_per_cm": [1682, 2716, 2889, 3665], "bonded_neighbours_Å": {"O162": "H169 1.01, H159 1.02, Zn141 1.99", "O164": "H173 0.97, Zn149 1.96, Ta177 2.38", "H169": "O162 1.01", "Ta177": "N206 2.01, N215 2.04, N197 2.05, N179 2.07, N188 2.14, O164 2.38", "N188": "C189 1.46, C187 1.46, Ta177 2.14"}, "bader_charges_e": {"O162": -1.28, "O164": -1.26, "H169": 0.61, "Ta177": 2.73, "N188": -1.22, "sum over the atoms from the gas": 0.03}, "gap_eV": {"r²SCAN+rVV10": 0.24, "HSE06-D3(BJ)": 1.17}, "dipole_e_Å": -0.08}, {"state": "the saddle", "is": "a saddle", "energy_eV": -1.04, "lengths_Å": {"H169–N188": 1.37, "Ta177–O164": 2.33, "O162–H169": 1.16, "Ta177–N188": 2.23}, "angles_deg": {"O162–H169–N188": 162, "Ta177–N188–H169": 108, "N188–Ta177–O164": 89}, "imaginary_wavenumber_per_cm": 590, "stiff_vibrations_per_cm": [1379, 1724, 3138, 3680], "bonded_neighbours_Å": {"O162": "H159 0.99, H169 1.16, Zn141 1.94", "O164": "H173 0.97, Zn149 1.97, Ta177 2.33", "H169": "O162 1.16", "Ta177": "N206 2.01, N197 2.03, N215 2.04, N179 2.07, N188 2.23, O164 2.33", "N188": "C189 1.47, C187 1.47, Ta177 2.23"}, "bader_charges_e": {"O162": -1.27, "O164": -1.26, "H169": 0.57, "Ta177": 2.74, "N188": -1.21}, "gap_eV": {"r²SCAN+rVV10": 0.52, "HSE06-D3(BJ)": 1.45}, "dipole_e_Å": 0.14}, {"state": "the path's end", "is": "a minimum", "energy_eV": -1.38, "lengths_Å": {"H169–N188": 1.04, "Ta177–O164": 2.2, "O162–H169": 1.81, "Ta177–N188": 2.39}, "stiff_vibrations_per_cm": [1334, 1551, 3024, 3542, 3586], "bonded_neighbours_Å": {"O162": "H159 0.97, Zn141 1.89", "O164": "H173 0.98, Zn149 2.02, Ta177 2.20", "H169": "N188 1.04", "Ta177": "N197 1.99, N206 2.00, N215 2.04, N179 2.09, N188 2.39, O164 2.20", "N188": "H169 1.04, C189 1.47, C187 1.48, Ta177 2.39"}, "bader_charges_e": {"O162": -1.26, "O164": -1.27, "H169": 0.46, "Ta177": 2.72, "N188": -1.13}, "gap_eV": {"r²SCAN+rVV10": 0.88, "HSE06-D3(BJ)": 1.82}, "dipole_e_Å": 0.43}, {"state": "the surface after the step", "is": "a minimum", "lengths_Å": {"Ta177–O164": 2.18}, "stiff_vibrations_per_cm": [3604, 3658], "bonded_neighbours_Å": {"O162": "H159 0.97, Zn141 1.89", "O164": "H173 0.97, Zn149 1.99, Ta177 2.18", "Ta177": "N197 1.96, N215 1.97, N179 1.98, N206 2.02, O164 2.18"}, "bader_charges_e": {"O162": -1.25, "O164": -1.29, "Ta177": 2.66}, "gap_eV": {"r²SCAN+rVV10": 1.45, "HSE06-D3(BJ)": 2.43}, "band_edges_from_the_vacuum_eV": {"r²SCAN+rVV10": {"highest_filled": -4.77, "lowest_empty": -3.33}, "HSE06-D3(BJ)": {"highest_filled": -5.38, "lowest_empty": -2.96}}, "dipole_e_Å": 0.5}, {"state": "the leaving gas", "is": "a molecule of C₂H₇N", "lengths_Å": {"H169–N188": 1.01}, "stiff_vibrations_per_cm": [1477, 3517], "bonded_neighbours_Å": {"H169": "N188 1.01", "N188": "H169 1.01, C187 1.45, C189 1.45"}, "bader_charges_e": {"H169": 0.34, "N188": -1.03}, "homo_lumo_gap_eV": {"r²SCAN+rVV10": 5.15, "HSE06-D3(BJ)": 5.61}}]}, "structures": {"about": "Positions in Å of the reacting groups and the atoms that hold them, with the vacuum along +z. The slab is periodic in its plane, so two bonded atoms may be printed a cell apart. The minima and saddles are r²SCAN+rVV10's.", "the path's start": "Zn141 4.84 7.84 17.73; Zn149 1.62 7.68 17.86; H159 4.92 5.63 18.75; O162 4.95 6.53 19.22; O164 1.45 6.70 19.54; H169 4.35 6.42 20.02; H173 0.50 6.77 19.74; Ta177 1.86 6.50 21.88; C178 1.41 3.49 22.41; N179 1.06 4.61 21.56; C180 0.02 4.20 20.65; H181 1.79 2.63 21.82; H182 2.18 3.75 23.13; H183 0.53 3.13 22.97; H184 -0.40 5.05 20.12; H185 -0.81 3.71 21.19; H186 0.36 3.47 19.90; C187 4.99 6.35 22.22; N188 3.83 5.74 21.56; C189 4.17 4.38 21.18; H190 5.30 5.77 23.10; H191 4.75 7.36 22.55; H192 5.86 6.39 21.55; H193 3.38 3.93 20.58; H194 4.34 3.73 22.06; H195 5.11 4.34 20.60; C196 -0.44 8.62 21.55; N197 -0.03 7.29 21.97; C198 -1.18 6.59 22.53; H199 0.37 9.14 21.04; H200 -0.75 9.24 22.41; H201 -1.31 8.58 20.87; H202 -1.61 7.15 23.37; H203 -0.88 5.61 22.90; H204 -1.97 6.46 21.78; C205 2.97 5.59 24.62; N206 1.99 6.36 23.88; C207 1.09 7.00 24.83; H208 3.61 5.01 23.96; H209 2.47 4.89 25.30; H210 3.60 6.24 25.23; H211 1.67 7.59 25.56; H212 0.38 7.65 24.33; H213 0.53 6.25 25.41; C214 2.58 9.36 22.74; N215 2.64 8.37 21.68; C216 3.35 8.93 20.56; H217 2.04 8.99 23.61; H218 3.60 9.65 23.08; H219 2.09 10.29 22.40; H220 2.95 9.91 20.28; H221 4.42 9.07 20.77; H222 3.27 8.27 19.69", "the saddle": "Zn141 4.84 7.82 17.78; Zn149 1.63 7.68 17.85; H159 4.88 5.69 18.82; O162 4.84 6.57 19.27; O164 1.41 6.75 19.58; H169 4.23 6.36 20.23; H173 0.45 6.80 19.70; Ta177 1.77 6.56 21.87; C178 1.34 3.53 22.43; N179 1.02 4.65 21.57; C180 0.02 4.22 20.62; H181 1.75 2.68 21.86; H182 2.09 3.79 23.17; H183 0.45 3.17 22.96; H184 -0.35 5.04 20.02; H185 -0.84 3.77 21.13; H186 0.39 3.44 19.93; C187 4.96 6.46 22.20; N188 3.84 5.86 21.45; C189 4.16 4.45 21.18; H190 5.21 5.86 23.09; H191 4.70 7.46 22.52; H192 5.86 6.50 21.58; H193 3.39 4.02 20.53; H194 4.21 3.86 22.09; H195 5.13 4.36 20.68; C196 -0.53 8.66 21.60; N197 -0.10 7.34 22.00; C198 -1.24 6.60 22.53; H199 0.28 9.20 21.12; H200 -0.88 9.25 22.46; H201 -1.37 8.60 20.89; H202 -1.69 7.14 23.37; H203 -0.92 5.62 22.89; H204 -2.02 6.47 21.77; C205 2.96 5.61 24.56; N206 1.95 6.39 23.86; C207 1.08 7.00 24.85; H208 3.57 5.03 23.88; H209 2.48 4.92 25.27; H210 3.62 6.27 25.15; H211 1.66 7.60 25.56; H212 0.34 7.64 24.37; H213 0.55 6.23 25.43; C214 2.51 9.40 22.77; N215 2.56 8.43 21.69; C216 3.28 8.99 20.58; H217 1.91 9.04 23.60; H218 3.52 9.64 23.14; H219 2.06 10.35 22.43; H220 2.87 9.96 20.28; H221 4.34 9.16 20.82; H222 3.24 8.32 19.72", "the path's end": "Zn141 4.88 7.81 17.88; Zn149 1.59 7.70 17.87; H159 5.02 5.78 19.01; O162 4.98 6.68 19.39; O164 1.10 6.86 19.64; H169 3.62 6.41 20.56; H173 0.13 6.77 19.55; Ta177 1.14 7.04 21.84; C178 -0.39 4.56 23.00; N179 0.19 5.18 21.81; C180 -0.07 4.27 20.72; H181 0.13 3.63 23.26; H182 -0.37 5.23 23.86; H183 -1.44 4.29 22.81; H184 0.28 4.66 19.77; H185 -1.15 4.08 20.61; H186 0.39 3.29 20.90; C187 4.32 6.32 22.41; N188 3.25 5.98 21.44; C189 3.28 4.54 21.16; H190 4.29 5.64 23.25; H191 4.18 7.34 22.76; H192 5.29 6.24 21.91; H193 2.60 4.30 20.34; H194 2.94 3.97 22.03; H195 4.29 4.21 20.88; C196 -0.65 9.46 21.16; N197 -0.48 8.18 21.84; C198 -1.76 7.74 22.36; H199 0.29 9.79 20.73; H200 -1.03 10.23 21.85; H201 -1.39 9.36 20.36; H202 -2.15 8.48 23.08; H203 -1.67 6.78 22.87; H204 -2.51 7.64 21.56; C205 1.97 5.90 24.55; N206 1.26 6.94 23.84; C207 0.64 7.84 24.79; H208 2.29 5.11 23.87; H209 1.32 5.44 25.31; H210 2.85 6.29 25.07; H211 1.39 8.34 25.42; H212 0.04 8.60 24.29; H213 -0.02 7.28 25.47; C214 2.38 9.75 22.54; N215 2.32 8.68 21.55; C216 3.26 8.95 20.50; H217 1.57 9.67 23.26; H218 3.34 9.74 23.09; H219 2.31 10.73 22.05; H220 3.09 9.95 20.08; H221 4.31 8.92 20.85; H222 3.19 8.22 19.71"}, "notes_on_the_results": {"doubts": ["One of the potential's lowest adsorbed complexes reacted as DFT relaxed it, by this step or another, so there may be a way with no barrier, or a deeper well before the saddle.", "In the saddle the molecule comes within 2.8 Å of its periodic image, so the values are those of a crowded layer.", "This path's product lies 1.1 eV above the lowest that was found in r²SCAN+rVV10, so the rise to it is this path's alone, and the step's may be far lower."]}, "run_times": ["search for the step's paths with the learned potential PET-MAD and D3(BJ) (222 atoms): 8,569 s on 16 vCPUs (Intel Xeon).", "first guesses at the step's saddles with the learned potential PET-MAD and D3(BJ) (222 atoms): 851 s on 16 vCPUs (Intel Xeon).", "searches for saddles and their ends with a learned potential, and not DFT, 3 runs (222 atoms): 54 to 363 s each on one shared H100.", "turning groups about their bonds, with no energies: 4 s on 4 vCPUs (Intel Xeon).", "relaxations with a learned potential, and not DFT, 2 runs (212 to 222 atoms): 39 to 63 s each on one shared H100.", "checks of the proposed structures with the learned potential PET-MAD and D3(BJ), 2 runs (222 atoms): 114 to 3,429 s each on 8 vCPUs (AMD EPYC).", "r²SCAN+rVV10 relaxation in our DFT code, with the learned potential PET-MAD choosing the steps, 10 runs (176 to 222 atoms): 60 to 319 s each on 16 vCPUs (AMD EPYC, Intel Xeon).", "r²SCAN+rVV10 single point in our DFT code, with a search for lower electronic states, 13 runs (176 to 222 atoms): 163 to 899 s each on 16 vCPUs (AMD EPYC, AMD EPYC 9755, Intel Xeon, Intel Xeon 6975P-C, Intel Xeon Platinum 8488C).", "r²SCAN+rVV10 relaxation of a molecule in our DFT code, with the learned potential PET-MAD choosing the steps (46 atoms): 52 s on 16 vCPUs (AMD EPYC).", "r²SCAN+rVV10 single point of a molecule in our DFT code, with a search for lower electronic states (46 atoms): 48 s on 16 vCPUs (AMD EPYC).", "r²SCAN+rVV10 search for saddles and their ends in our DFT code, with the learned potential PET-MAD choosing the steps (222 atoms): 7,143 s on 16 vCPUs (Intel Xeon).", "search for the lowest product with the learned potential PET-MAD and D3(BJ) (222 atoms): 1,170 s on 16 vCPUs (AMD EPYC).", "r²SCAN+rVV10 relaxation of a molecule in our DFT code, with the learned potential PET-MAD choosing the steps, 2 runs (10 atoms): 20 to 21 s each on 8 vCPUs (AMD EPYC).", "r²SCAN+rVV10 single point of a molecule in our DFT code, with a search for lower electronic states, 2 runs (10 atoms): 19 to 20 s each on 8 vCPUs (AMD EPYC).", "rev-vdW-DF2 single point in our DFT code, with a search for lower electronic states, 2 runs (176 to 212 atoms): 73 to 327 s each on 16 vCPUs (Intel Xeon).", "RPBE single point in our DFT code, with a search for lower electronic states, 2 runs (176 to 212 atoms): 62 to 90 s each on 16 vCPUs (AMD EPYC, Intel Xeon 6975P-C).", "HSE06-D3(BJ) single point in our DFT code, with a search for lower electronic states (212 atoms): 20 s on one H100.", "rev-vdW-DF2 single point of a molecule in our DFT code, with a search for lower electronic states (46 atoms): 31 s on 16 vCPUs (AMD EPYC).", "RPBE single point of a molecule in our DFT code, with a search for lower electronic states (46 atoms): 21 s on 16 vCPUs (AMD EPYC).", "HSE06-D3(BJ) single point of a molecule in our DFT code, with a search for lower electronic states (46 atoms): 11 s on one H200.", "rev-vdW-DF2 single point of a molecule in our DFT code, with a search for lower electronic states (10 atoms): 15 s on 8 vCPUs (AMD EPYC).", "RPBE single point of a molecule in our DFT code, with a search for lower electronic states (10 atoms): 8 s on 8 vCPUs (AMD EPYC).", "HSE06-D3(BJ) single point of a molecule in our DFT code, with a search for lower electronic states (10 atoms): 19 s on 8 vCPUs (AMD EPYC).", "HSE06-D3(BJ) single point in our DFT code, with a search for lower electronic states (176 atoms): 403 s on 16 vCPUs (Intel Xeon).", "rev-vdW-DF2 single points on 4 structures in our DFT code, with a search for lower electronic states (222 atoms): 525 s on 16 vCPUs (AMD EPYC).", "RPBE single points on 4 structures in our DFT code, with a search for lower electronic states (222 atoms): 462 s on 16 vCPUs (AMD EPYC 9755).", "HSE06-D3(BJ) single points on 4 structures in our DFT code, with a search for lower electronic states (222 atoms): 97 s on one H100.", "r²SCAN+rVV10 force constants by finite differences in our DFT code, 6 runs (46 to 222 atoms): 527 to 2,664 s each on 16 vCPUs (AMD EPYC, AMD EPYC 9755, Intel Xeon, Intel Xeon 6975P-C).", "r²SCAN+rVV10 force constants by finite differences in our DFT code (10 atoms): 69 s on 8 vCPUs (AMD EPYC)."]}